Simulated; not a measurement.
{"what": "The passage of one Bi atom through monolayer 1H-WS₂ with one S vacancy in the upper face.", "series": ["Metals through monolayer 1H-WS₂ with one S vacancy in the upper face (the metal changes)", "Bi through openings in monolayer 1H-WS₂ (the opening changes)", "Bi through sheets with one chalcogen vacancy in the upper face (the sheet changes)"], "method": "Plane-wave PAW DFT in our DFT code, with a smooth cutoff about 330 eV, Gaussian smearing of 0.01 eV, a dipole correction and a search for lower electronic states at each minimum and top. Structures, and every value that names no other method, are from r²SCAN+rVV10 on Γ alone, at its own lattice constant. The values of HSE06+rVV10, rev-vdW-DF2, RPBE are single points at those structures, and not their own minima or saddles. HSE06's rVV10 has our DFT code's own fitted damping. RPBE has no dispersion. Each value under energies includes the change that r²SCAN+rVV10 gave on a Γ-centred 3×3 k-mesh. The periodic cell is neutral, with one guest, and the sheet free-standing, with no substrate, metal film or field. Energies are static, with no zero-point or thermal terms, and with collinear spin and no spin–orbit coupling.", "search": "The learned potential PET-MAD-S 1.6 proposed the structures: it dropped the atom on up to ten spots of each face (or of one, where they're alike) and put it at 16 random places in the sheet, all within 2.4 Å of the defect's middle, and relaxed 11 ways through, of which 2 had their minima relaxed in DFT. The minima and tops given here were then relaxed in r²SCAN+rVV10, with every atom free and the cell fixed, the tops by a climbing elastic band. The atom was also dropped into the widest channel in r²SCAN+rVV10 itself. The path is the lowest over all those hops, which may be joined through copies by symmetry. Hops that looked far lower than the highest weren't climbed. No path was tried on which the atom stays behind in place of one of the sheet's, so a lower route may exist.", "lab_check": "The barriers are unchecked, as we found no measured one for a metal's passage through a known opening. Against related measurements, mostly on supported sheets or bulk crystals, r²SCAN+rVV10 missed two of our marks. Taking a top under the free atom's energy plus 0.3 eV as passable, it gave 4 of 5 reported outcomes (3 of them inferred with DFT's help), but not the only one that was blocked, Au at bilayer silica. For K on graphene it gave a binding 46% (0.46 eV) stronger, and a height just over 7% lower, than those on graphite, against marks of 25% and 7%. It met our marks on 6 bond lengths in graphene's holes (1.2% off on average; 4 are EXAFS fits of N-doped carbon powders) and on adatoms' sites and magnetism (5 of 6 right, but not Co's site).", "known_errors": "The search can miss a lower path or minimum. A second one, with other random starts and twice the effort, moved 5 of 58 random cases' barriers by over 0.1 eV: one down by 0.4 eV (53%), and four up by 8 to 14%. Another learned potential led DFT to a barrier over 0.1 eV lower in 2 of 27 (by 4 to 5%), and to such a deeper minimum in 1 of 28 (by 7% of its binding). Cells about twice as large moved 10 barriers by 0.05 eV on average (1.5% of their mean, but 45% of the smallest), and their binding energies by up to 7%, though the cases that depend most on the k-mesh weren't among them. In 4 cases VASP, on the same structures, differed by up to 0.02 eV in the barrier (at most 8%) and up to 0.13 eV in the binding energy (29% of that one).", "definitions": "A minimum counts if the guest has pulled none of the sheet's atoms from its place and lies within 3.2 Å of the defect's axis, or else only where no other was found. A landing is the lowest such one that an atom dropped from that side relaxed into, which can lie within the sheet, or at which the proposed paths stopped at over 2.1 Å from the middle on that side, if the way from there has the same top. A barrier is the path's top over that landing, so it leaves out the energy to get away again afterwards. The binding energy is the free atom's and the empty sheet's, less that of the deepest minimum that counts, which needn't lie on the path. A height is over the sheet's middle plane, as that lies about the atom. The solid metal is rhombohedral Bi.", "empty_sheet": {"cell": "W27S53", "unstrained_lattice_constant_A": 3.17, "faces_are_alike": false, "widest_straight_channel_radius_to_the_nuclei_A": 1.76, "cell_moment_muB": {"r²SCAN+rVV10": 0.0, "HSE06+rVV10": 0.0, "rev-vdW-DF2": 0.0, "RPBE": 0.0}, "highest_filled_and_lowest_empty_level_from_the_upper_vacuum_eV": {"r²SCAN+rVV10": [-5.93, -4.42], "HSE06+rVV10": [-6.2, -4.24]}, "about": "This is the lowest form that was found from starts near the plain cut. One whose atoms have hopped to other sites could be lower.", "largest_move_as_the_opening_relaxed_A": 0.14}, "free_atom_moment_muB": {"r²SCAN+rVV10": 3.0, "HSE06+rVV10": 3.0, "rev-vdW-DF2": 3.0, "RPBE": 3.0}, "energies": {"barrier_from_above_eV": {"r²SCAN+rVV10": 9.47, "HSE06+rVV10": 9.33, "rev-vdW-DF2": 9.24, "RPBE": 9.36}, "barrier_from_below_eV": {"r²SCAN+rVV10": 7.12, "HSE06+rVV10": 6.52, "rev-vdW-DF2": 6.76, "RPBE": 7.56}, "binding_energy_eV": {"r²SCAN+rVV10": 2.62, "HSE06+rVV10": 3.12, "rev-vdW-DF2": 2.81, "RPBE": 1.73}, "top_over_the_free_atom_eV": {"r²SCAN+rVV10": 6.85, "HSE06+rVV10": 6.21, "rev-vdW-DF2": 6.44, "RPBE": 7.63}, "deepest_minimum_over_the_solid_metal_eV": {"r²SCAN+rVV10": -0.07}, "top_over_the_solid_metal_eV": {"r²SCAN+rVV10": 9.4}, "deepest_minimum_over_an_adatom_on_the_perfect_sheet_eV": {"r²SCAN+rVV10": -2.34, "HSE06+rVV10": -2.8, "rev-vdW-DF2": -2.48, "RPBE": -1.8}, "top_over_an_adatom_on_the_perfect_sheet_eV": {"r²SCAN+rVV10": 7.13, "HSE06+rVV10": 6.53, "rev-vdW-DF2": 6.76, "RPBE": 7.56}}, "agreement": {"barrier_from_above": "The 4 functionals span 0.23 eV (2% of r²SCAN+rVV10's value), and agree on the sign.", "binding_energy": "The 4 functionals span 1.39 eV (53% of r²SCAN+rVV10's value), and agree on the sign.", "top_over_the_free_atom": "The 4 functionals span 1.42 eV (21% of r²SCAN+rVV10's value), and agree on the sign."}, "rates": {"about": "log₁₀ of the passages a second of an atom at the upper landing, by Arrhenius's law with an assumed, and not calculated, attempt frequency of 10¹³ per second. It leaves out getting away on the far side, and the atom's leaving by easier ways.", "at_100_C": {"r²SCAN+rVV10": -114.9, "HSE06+rVV10": -113.0, "rev-vdW-DF2": -111.8, "RPBE": -113.4, "spread_in_decades": 3.1}, "at_400_C": {"r²SCAN+rVV10": -57.9, "HSE06+rVV10": -56.9, "rev-vdW-DF2": -56.2, "RPBE": -57.1, "spread_in_decades": 1.7}}, "landing_from_above": {"height_A": 2.2, "nearest_neighbours_A": {"W": [2.87, 2.88, 2.9]}, "guest_hirshfeld_moment_muB": 0.26, "guest_bader_charge_e": 0.29, "largest_move_of_a_sheet_atom_A": 0.19, "cell_moment_muB": {"r²SCAN+rVV10": 1.0, "HSE06+rVV10": 1.0, "rev-vdW-DF2": 1.0, "RPBE": 1.0}, "highest_filled_and_lowest_empty_level_from_the_upper_vacuum_eV": {"r²SCAN+rVV10": [-5.57, -5.25], "HSE06+rVV10": [-5.81, -5.15]}}, "landing_from_below": {"height_A": -4.71, "nearest_neighbours_A": {"S": [3.61, 3.63, 3.64]}, "guest_hirshfeld_moment_muB": 2.68, "guest_bader_charge_e": 0.1, "largest_move_of_a_sheet_atom_A": 0.0, "cell_moment_muB": {"r²SCAN+rVV10": 3.0, "HSE06+rVV10": 3.0, "rev-vdW-DF2": 3.0, "RPBE": 3.0}, "highest_filled_and_lowest_empty_level_from_the_upper_vacuum_eV": {"r²SCAN+rVV10": [-5.32, -4.43], "HSE06+rVV10": [-5.53, -4.25]}}, "top_of_the_path": {"height_A": -1.19, "nearest_neighbours_A": {"S": [2.43], "W": [2.67, 2.79, 2.8]}, "guest_hirshfeld_moment_muB": 0.17, "guest_bader_charge_e": 0.44, "sheet_bonds_opened": ["S–W from 2.38 to 5.10 Å"], "sheet_bonds_made": ["S–W from 4.08 to 2.69 Å", "S–W from 4.02 to 2.50 Å"], "largest_move_of_a_sheet_atom_A": 1.52, "cell_moment_muB": {"r²SCAN+rVV10": 1.0, "HSE06+rVV10": 1.0, "rev-vdW-DF2": 1.0, "RPBE": 1.0}, "highest_filled_and_lowest_empty_level_from_the_upper_vacuum_eV": {"r²SCAN+rVV10": [-5.02, -4.63], "HSE06+rVV10": [-5.27, -4.52]}, "energy_of_bending_the_sheet_alone_eV": 8.7}, "path": {"about": "From above to below, in r²SCAN+rVV10, without the finer mesh. Energies count from the landing from above, and the images' include the smearing's entropy.", "steps": [{"minimum_eV": 0.0, "height_A": 2.2, "nearest_neighbours_A": {"W": [2.87, 2.88, 2.9]}}, {"hop": "climbed", "top_eV": 9.42, "images_height_A": [2.2, 1.44, 0.95, 0.02, -1.19, -2.29, -3.03, -3.92, -4.12], "images_eV": [0.0, 3.59, 6.25, 7.89, 9.42, 7.74, 4.97, 2.88, 2.52], "images_cell_moment_muB": [1.0, 1.0, 1.0, 1.0, 1.0, 1.0, 1.0, 1.0, 1.0]}, {"minimum_eV": 2.52, "height_A": -4.12, "nearest_neighbours_A": {"S": [2.56]}}, {"hop": "not climbed, as it looked far lower than the highest"}, {"minimum_eV": 2.35, "height_A": -4.71, "nearest_neighbours_A": {"S": [3.61, 3.63, 3.64]}}], "crosses_this_far_from_the_axis_A": 0.8, "higher_paths_tops_eV": [10.84]}, "structures": {"about": "Cartesian positions in Å, from r²SCAN+rVV10, of the guest and of 24 of the sheet's atoms about its way.", "cell": [[14.265, 8.236, 0.0], [-14.265, 8.236, 0.0], [0.0, 0.0, 17.0]], "empty": ["W 3.14 -1.81 -0.03", "W 1.51 0.87 -0.09", "S 3.07 0.00 1.52", "S 3.16 0.02 -1.60", "W 4.73 0.92 0.00", "W -1.51 0.87 -0.09", "S 0.00 0.00 -1.70", "W -3.16 3.64 0.00", "S -1.54 2.66 1.52", "S -1.60 2.73 -1.60", "W 0.00 3.63 -0.03", "S 1.54 2.66 1.52", "S 1.60 2.73 -1.60", "W 3.16 3.64 0.00", "S 4.74 2.74 1.58", "W -3.14 -1.81 -0.03", "S -1.54 -2.66 1.52", "S -1.56 -2.75 -1.60", "W 1.57 -4.56 0.00", "W 0.00 -1.75 -0.09", "S 1.54 -2.66 1.52", "S 1.56 -2.75 -1.60", "S -3.07 0.00 1.52", "S -3.16 0.02 -1.60"], "landing_from_above": ["Bi 0.01 0.03 2.23", "W 3.18 -1.81 0.00", "W 1.62 0.90 0.03", "S 3.22 0.00 1.58", "S 3.18 0.00 -1.56", "W 4.77 0.92 -0.01", "W -1.62 0.88 0.02", "S 0.00 0.01 -1.51", "W -3.17 3.66 0.01", "S -1.59 2.73 1.57", "S -1.58 2.73 -1.54", "W 0.01 3.65 0.02", "S 1.60 2.75 1.58", "S 1.58 2.74 -1.55", "W 3.18 3.66 0.00", "S 4.77 2.75 1.56", "W -3.18 -1.82 0.00", "S -1.60 -2.73 1.56", "S -1.58 -2.74 -1.57", "W 1.58 -4.57 0.01", "W -0.02 -1.82 0.00", "S 1.59 -2.72 1.56", "S 1.58 -2.73 -1.56", "S -3.21 -0.01 1.57", "S -3.18 0.00 -1.57"], "landing_from_below": ["Bi 0.00 1.92 -4.76", "W 3.14 -1.81 -0.03", "W 1.51 0.88 -0.09", "S 3.07 0.00 1.52", "S 3.16 0.02 -1.60", "W 4.73 0.92 0.00", "W -1.51 0.88 -0.09", "S 0.00 0.00 -1.70", "W -3.16 3.64 0.01", "S -1.53 2.66 1.53", "S -1.60 2.73 -1.60", "W 0.00 3.62 -0.03", "S 1.53 2.66 1.53", "S 1.60 2.73 -1.60", "W 3.16 3.64 0.01", "S 4.74 2.74 1.58", "W -3.14 -1.81 -0.03", "S -1.54 -2.66 1.53", "S -1.56 -2.75 -1.60", "W 1.57 -4.56 0.01", "W 0.00 -1.75 -0.08", "S 1.54 -2.66 1.53", "S 1.56 -2.75 -1.60", "S -3.07 0.00 1.52", "S -3.16 0.02 -1.60"], "top_of_the_path": ["Bi 0.84 0.49 -1.44", "W 3.22 -1.88 -0.13", "W 2.83 1.64 -0.09", "S 3.26 -0.08 1.50", "S 3.65 -0.10 -1.67", "W 5.14 0.69 0.09", "W -1.78 0.70 -0.49", "S -1.03 -0.59 -2.56", "W -3.14 3.59 -0.06", "S -1.48 2.46 1.27", "S -1.63 2.80 -1.76", "W -0.02 3.72 -0.13", "S 1.56 2.86 1.50", "S 1.74 3.21 -1.68", "W 3.17 4.10 0.09", "S 4.66 2.69 1.59", "W -3.30 -1.90 -0.15", "S -1.60 -2.63 1.35", "S -1.86 -3.05 -1.76", "W 1.54 -4.52 -0.06", "W -0.28 -1.89 -0.49", "S 1.39 -2.51 1.27", "S 1.61 -2.81 -1.76", "S -3.08 -0.07 1.35", "S -3.57 -0.09 -1.76"]}, "run_times": ["relaxation with r²SCAN+rVV10 in our DFT code (3 atoms): 5 s on 8 vCPUs (AMD EPYC).", "starting structures, relaxed by the learned potential PET-MAD-S 1.6 (80 atoms): 53 s on 4 vCPUs (AMD EPYC).", "r²SCAN+rVV10 relaxations in our DFT code, with searches for lower electronic states, 22 runs (80 to 81 atoms): 63 to 476 s each on 16 vCPUs (AMD EPYC, Intel Xeon).", "a search for resting places and paths, by the learned potential PET-MAD-S 1.6 (81 atoms): 850 s on 8 vCPUs (AMD EPYC).", "r²SCAN+rVV10 climbing elastic band in our DFT code, with a search for lower electronic states at its top, 2 runs (81 atoms): 1,082 to 1,647 s each on 16 vCPUs (Intel Xeon).", "single points in our DFT code, with searches for lower electronic states, by r²SCAN+rVV10, rev-vdW-DF2, RPBE, 5 runs (1 to 81 atoms): 45 to 403 s each on 16 vCPUs (AMD EPYC).", "HSE06+rVV10 single point in our DFT code, started from r²SCAN+rVV10's, with searches for lower electronic states, 5 runs (1 to 81 atoms): 12 to 33 s each on one H200.", "single points in our DFT code, with searches for lower electronic states, by r²SCAN+rVV10 (80 atoms): 145 s on 16 vCPUs (AMD EPYC).", "r²SCAN+rVV10 relaxation of the solid metal in our DFT code (2 atoms): 10 s on 8 vCPUs (AMD EPYC)."]}